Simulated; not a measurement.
{"formula": "Ni8Ir", "space_group": "I4/mmm", "property": "Raman spectrum", "method": {"name": "harmonic modes at Γ, from force constants by displacements in r²SCAN", "program": "The DFT code, with our own scripts for the modes and their symmetries", "known_error": "In our tests on 8 metals, half of 23 measured Raman lines were met within 2.1%, but three were 13 to 15% off."}, "notes": ["The lines' areas aren't calculated.", "Scattering by magnons is left out.", "The k-points can move a metal's low modes far: in our tests a denser mesh raised one by half in one metal, and made a large imaginary one real in another.", "The values leave out spin–orbit coupling.", "The remaining notes are on the crystal's structure and ground state.", "The magnetic orders were compared without spin–orbit coupling, which is strong on Ir, and can change which is lowest.", "r²SCAN can give a metal moments that are too large, or that the real one lacks, and can choose the wrong order."], "caution": "Some of these results are doubtful; see the notes after them.", "structure": {"cell": {"a": 7.481, "c": 3.551}, "sites": [["Ni", "8h", 0.3318, 0.3318, 0], ["Ni", "8i", 0.3359, 0, 0], ["Ir", "2a", 0, 0, 0]], "relaxed_in": "r²SCAN", "starting_structure": "a calculated one from the Alexandria database"}, "values": {"lines_allowed_by_symmetry": 8, "strongest_line_cm-1": null, "strongest_line_percent_of_area": null, "strongest_line_efficiency_1e-9_per_cm_per_sr": null, "total_efficiency_1e-9_per_cm_per_sr": null, "lines": [{"frequency_cm-1": 187, "symmetry": "Eg", "kinetic_energy_and_motion": "Ni 100%"}, {"frequency_cm-1": 196, "symmetry": "B2g", "kinetic_energy_and_motion": "Ni 100%"}, {"frequency_cm-1": 199, "symmetry": "B1g", "kinetic_energy_and_motion": "Ni 100%"}, {"frequency_cm-1": 247, "symmetry": "B1g", "kinetic_energy_and_motion": "Ni 100%"}, {"frequency_cm-1": 253, "symmetry": "Eg", "kinetic_energy_and_motion": "Ni 100%"}, {"frequency_cm-1": 261, "symmetry": "A1g", "kinetic_energy_and_motion": "Ni 100%"}, {"frequency_cm-1": 263, "symmetry": "B2g", "kinetic_energy_and_motion": "Ni 100%"}, {"frequency_cm-1": 286, "symmetry": "A1g", "kinetic_energy_and_motion": "Ni 100%"}], "optical_modes_by_where_symmetry_allows_them": {"Raman": "2A1g + 2B1g + 2B2g + 2Eg", "infrared": "2A2u + 4Eu", "neither Raman nor infrared": "2A2g + B1u + B2u"}}, "ground_state": {"method": "r²SCAN", "program": "dft", "energy_above_hull_meV_per_atom": 10, "magnetic_order": "ferromagnetic"}, "notes_on_the_results": {"notes": ["In r²SCAN the crystal has no gap, so any laser would be in resonance.", "A separate calculation of its harmonic spectrum, by frozen waves, found no imaginary mode at its own wavevectors."]}, "run_times": {"this_property": ["r²SCAN finite-difference Γ-point phonons with their ground state (9 atoms, 1,029 k-points, spin-polarised): 8.0 min on 16 vCPUs (AMD EPYC)."]}}